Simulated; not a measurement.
{"material": "amorphous SiO₂/largely crystalline HfO₂ with an oxide layer of 75% Ag and 25% B", "family": "dipole layers between amorphous silica and largely crystalline hafnia", "design": {"dopant": "B", "codopant": "Ag", "share": 75}, "added_cations_1e14_per_cm2": {"Ag": 5.44, "B": 1.81}, "method": "Learned potentials made this structure. NEP89 quenched the two films, and PET-MAD relaxed them, and then, with every mass set to 25 u, melted the middle of the stack at 5000 K, held it at 3200 K for 4.5 ps, cooled it to 1400 K in 9 ps and then to 100 K, and relaxed it. r²SCAN at 500 eV (PAW, Γ point, dipole correction) then relaxed it for up to 12 steps, towards 0.12 eV/Å. Atoms tagged 0 stayed where the potentials put them, and those tagged 2 moved as one body. The undoped stacks' and crystalline oxides' values were calculated beforehand in the DFT code, with the same PAW files. A threshold shift is the vacuum step of a blank, which is the same stack with a layer of HfO₂, less this stack's.", "check_against_measurements": "This method missed its check: for six elements, differences between mean shifts were 0.32 V off, where 0.25 was allowed and predicting no change gives 0.44. That supports a large change's direction, and not its size. The other quantities are unchecked. No measured shift was compared for Ag. No measured shift was compared for B.", "limits": "There is no silicon channel, gate metal or fixed charge, and the layer was put at the interface by hand. The potentials have no explicit long-range electrostatics. PET-MAD's energies favour large dipoles more than r²SCAN's do, so it probably exaggerates differences between layers. The slab's free faces can set its gap. The melt's height is fixed by an assumed volume for each oxide, which the added thickness mostly repeats.", "note": "This is one small glass. Its step scatters from glass to glass by 0.6 to 1.2 V, depending on the layer, so only the mean of many is a prediction. A state's shares are as the DFT code divides it among the atoms, and another division would give other shares.", "zero_of_the_shifts": "The blank only adds HfO₂ to HfO₂, which should shift nothing, yet its vacuum step lies 0.26 ± 0.05 V from that of the stack with no layer, for an unknown cause. So the zero of these shifts is unsure by about that much, and those from the blank were mostly more negative than the measured ones.", "threshold_shift_of_all_cells_V": {"mean": -0.777, "standard_error": 0.094, "cells": 124, "mean_from_the_stack_with_no_layer": -0.51}, "r2SCAN": {"vacuum_step_hafnia_less_silica_eV": 0.284, "slab_gap_eV": 2.129, "highest_filled_state_shares": {"Si": 0.02, "O": 0.39, "Hf": 0.02, "Ag": 0.57, "B": 0.0}, "lowest_empty_state_shares": {"Si": 0.05, "O": 0.4, "Hf": 0.04, "Ag": 0.51, "B": 0.01}, "threshold_shift_V": -2.306, "largest_force_left_eV_per_angstrom": 0.083, "dopants": {"Ag": {"effective_coordination_number": 2.69, "oxygen_bond_angstrom": 2.251, "share_of_its_oxygens_on_Si": 0.64, "share_of_its_oxygens_on_Hf": 0.5}, "B": {"effective_coordination_number": 2.93, "oxygen_bond_angstrom": 1.361, "share_of_its_oxygens_on_Si": 0.17, "share_of_its_oxygens_on_Hf": 0.83}}, "Si_O_Si_bridges": 42, "oxygens_on_one_Si": 12, "O_O_bonds": 0}, "structure_from_the_learned_potentials": {"cell_angstrom": [10.5, 10.5, 29.0], "elements": "Si O Si O Si O Si Si O O O Si O Si O O O Si O O O O Si O Si O O O O Si O O O O O O Si Si Si Si Si O O O O O Si O O O O O O O O O Si O O O Si Si O O O Si O Si O O Si Si O O Hf Hf O O Hf O Hf O O O O Hf Hf O Hf O Hf O O Hf O O O O O Hf O Hf O O O O Hf O O O O Hf O O Hf O O Hf Hf O O Hf O Hf Hf O Hf O O O Hf O O O Hf O O O O O O Hf Hf O O Ag Ag O Ag B Ag Ag O O Ag B O O", "tags": "01010000111111011111110110011001001011101000011110000010000101001101001012122112212112211222111221112121111122121111221112221212122122122212122211111111111111", "positions_angstrom": [[3.743, 9.258, 7.477], [5.243, 3.794, 11.114], [0.996, 9.025, 6.636], [3.393, 1.948, 11.082], [5.669, 6.847, 7.643], [3.729, 0.395, 7.691], [1.188, 6.043, 6.316], [9.689, 3.949, 6.085], [4.043, 10.0, 12.05], [1.838, 8.832, 13.013], [9.674, 4.393, 12.34], [8.709, 1.357, 9.546], [1.735, 6.985, 10.136], [1.756, 5.404, 10.633], [6.398, 7.084, 9.068], [10.493, 5.931, 14.366], [5.34, 1.778, 12.778], [0.427, 4.897, 13.261], [0.413, 4.671, 10.063], [8.791, 0.09, 10.548], [5.245, 4.386, 13.702], [3.053, 1.11, 13.768], [3.985, 4.706, 6.438], [5.143, 5.197, 15.978], [3.921, 1.086, 12.399], [5.349, 4.508, 5.512], [6.988, 3.467, 7.346], [8.753, 2.795, 10.351], [0.586, 0.668, 12.682], [10.188, 5.199, 8.751], [9.614, 4.097, 7.712], [7.364, 9.635, 12.636], [8.946, 6.193, 9.035], [3.477, 3.138, 6.676], [1.612, 5.41, 12.226], [4.702, 2.614, 8.758], [5.787, 3.332, 12.593], [8.471, 9.332, 11.544], [4.054, 3.171, 10.195], [4.295, 1.884, 7.373], [8.412, 3.934, 11.488], [2.595, 9.152, 6.328], [4.532, 5.652, 7.688], [8.241, 4.316, 5.38], [0.747, 9.041, 8.246], [3.009, 4.467, 10.072], [2.43, 6.412, 18.471], [8.002, 7.972, 10.76], [9.892, 8.884, 12.191], [8.18, 1.117, 6.341], [0.695, 7.567, 5.969], [9.844, 1.242, 8.351], [0.072, 10.287, 6.148], [0.232, 5.026, 5.499], [1.398, 9.597, 10.611], [2.716, 5.594, 5.913], [6.854, 4.629, 6.194], [5.634, 1.477, 6.561], [7.288, 1.22, 8.752], [7.391, 3.28, 12.554], [9.772, 1.103, 6.699], [3.465, 8.755, 12.958], [5.046, 8.304, 7.141], [3.22, 8.6, 8.87], [7.603, 5.279, 10.91], [7.733, 6.61, 9.978], [6.85, 6.189, 6.704], [1.71, 8.501, 9.477], [0.929, 5.877, 7.927], [10.278, 2.436, 5.901], [0.782, 9.685, 12.111], [7.044, 1.832, 7.256], [5.163, 0.487, 16.18], [3.113, 3.029, 21.608], [5.398, 8.059, 18.386], [1.864, 6.521, 23.194], [5.968, 4.775, 23.618], [6.999, 3.668, 18.168], [3.101, 9.885, 19.575], [0.718, 4.772, 23.62], [1.865, 3.023, 23.194], [4.389, 2.981, 17.849], [8.363, 3.022, 21.608], [7.162, 8.7, 18.992], [3.962, 1.182, 19.901], [9.776, 8.271, 22.09], [7.115, 3.024, 23.195], [5.926, 3.047, 15.52], [6.061, 1.9, 17.195], [0.72, 8.272, 23.614], [4.527, 8.275, 22.09], [5.642, 10.025, 21.804], [4.638, 4.547, 19.96], [5.326, 4.805, 18.13], [3.87, 8.937, 14.54], [0.72, 1.274, 23.617], [8.362, 6.526, 21.607], [1.296, 10.179, 18.947], [10.091, 1.422, 15.566], [0.458, 8.38, 18.017], [3.161, 4.777, 23.566], [8.426, 6.707, 19.359], [0.39, 6.52, 21.804], [7.175, 1.194, 18.87], [4.038, 6.524, 18.036], [4.033, 7.333, 12.51], [8.45, 10.174, 19.419], [9.625, 8.346, 19.929], [0.393, 3.024, 21.804], [3.111, 10.023, 21.606], [7.792, 1.498, 16.109], [9.777, 4.771, 22.091], [1.382, 9.479, 16.462], [9.164, 4.808, 19.803], [3.362, 10.287, 15.958], [6.598, 6.348, 18.52], [8.412, 1.277, 23.566], [1.864, 10.022, 23.191], [1.161, 1.699, 14.295], [3.951, 9.397, 17.723], [4.538, 8.44, 20.028], [9.778, 1.274, 22.09], [5.969, 1.273, 23.619], [7.113, 6.524, 23.193], [8.466, 2.945, 19.363], [3.162, 8.274, 23.565], [3.083, 3.118, 19.462], [3.161, 1.275, 23.559], [2.19, 4.934, 19.028], [8.409, 4.775, 23.563], [4.527, 4.775, 22.091], [1.5, 2.314, 18.689], [8.412, 8.274, 23.566], [8.361, 10.025, 21.609], [0.646, 1.007, 17.546], [5.641, 3.024, 21.806], [3.112, 6.524, 21.607], [5.97, 8.276, 23.617], [9.566, 1.337, 19.989], [0.388, 10.022, 21.804], [9.573, 10.063, 17.783], [4.529, 1.274, 22.088], [7.115, 10.024, 23.195], [5.641, 6.526, 21.803], [1.534, 6.729, 17.151], [4.362, 6.978, 15.244], [7.252, 0.514, 14.256], [1.066, 3.562, 13.947], [6.141, 7.874, 12.87], [5.441, 4.197, 15.084], [4.58, 6.641, 10.537], [10.362, 5.124, 16.549], [2.007, 7.78, 19.305], [9.466, 6.974, 17.754], [0.721, 7.864, 15.006], [9.036, 1.857, 16.35], [2.135, 1.404, 16.122], [9.484, 2.498, 17.513]]}, "structure_after_r2SCAN": {"cell_angstrom": [10.5, 10.5, 29.0], "elements": "Si O Si O Si O Si Si O O O Si O Si O O O Si O O O O Si O Si O O O O Si O O O O O O Si Si Si Si Si O O O O O Si O O O O O O O O O Si O O O Si Si O O O Si O Si O O Si Si O O Hf Hf O O Hf O Hf O O O O Hf Hf O Hf O Hf O O Hf O O O O O Hf O Hf O O O O Hf O O O O Hf O O Hf O O Hf Hf O O Hf O Hf Hf O Hf O O O Hf O O O Hf O O O O O O Hf Hf O O Ag Ag O Ag B Ag Ag O O Ag B O O", "tags": "01010000111111011111110110011001001011101000011110000010000101001101001012122112212112211222111221112121111122121111221112221212122122122212122211111111111111", "positions_angstrom": [[3.743, 9.258, 7.477], [5.271, 3.763, 11.09], [0.996, 9.025, 6.636], [3.403, 1.943, 11.084], [5.669, 6.847, 7.643], [3.729, 0.395, 7.691], [1.188, 6.043, 6.316], [9.689, 3.949, 6.085], [4.097, 10.0, 11.977], [1.935, 8.75, 12.923], [9.695, 4.454, 12.306], [8.71, 1.378, 9.554], [1.716, 6.991, 10.122], [1.772, 5.416, 10.608], [6.398, 7.084, 9.068], [10.549, 5.94, 14.347], [5.404, 1.746, 12.724], [0.468, 4.91, 13.236], [0.439, 4.658, 10.04], [8.798, 0.139, 10.582], [5.268, 4.375, 13.651], [3.143, 1.087, 13.759], [3.985, 4.706, 6.438], [5.246, 5.25, 15.902], [3.978, 1.065, 12.375], [5.349, 4.508, 5.512], [6.988, 3.467, 7.346], [8.761, 2.842, 10.312], [0.672, 0.61, 12.733], [10.188, 5.199, 8.751], [9.614, 4.097, 7.712], [7.41, 9.618, 12.662], [8.946, 6.193, 9.035], [3.477, 3.138, 6.676], [1.652, 5.42, 12.197], [4.702, 2.614, 8.758], [5.833, 3.298, 12.583], [8.507, 9.348, 11.553], [4.052, 3.153, 10.194], [4.295, 1.884, 7.373], [8.432, 3.973, 11.473], [2.595, 9.152, 6.328], [4.532, 5.652, 7.688], [8.241, 4.316, 5.38], [0.747, 9.041, 8.246], [3.023, 4.455, 10.053], [2.616, 6.486, 18.426], [8.029, 8.029, 10.709], [9.935, 8.869, 12.164], [8.18, 1.117, 6.341], [0.695, 7.567, 5.969], [9.844, 1.242, 8.351], [0.072, 10.287, 6.148], [0.232, 5.026, 5.499], [1.406, 9.624, 10.59], [2.716, 5.594, 5.913], [6.854, 4.629, 6.194], [5.634, 1.477, 6.561], [7.288, 1.22, 8.752], [7.433, 3.287, 12.529], [9.772, 1.103, 6.699], [3.567, 8.745, 12.899], [5.046, 8.304, 7.141], [3.22, 8.6, 8.87], [7.597, 5.323, 10.915], [7.738, 6.654, 9.97], [6.85, 6.189, 6.704], [1.72, 8.51, 9.481], [0.929, 5.877, 7.927], [10.278, 2.436, 5.901], [0.844, 9.646, 12.115], [7.044, 1.832, 7.256], [5.282, 0.558, 16.119], [3.314, 3.105, 21.536], [5.581, 8.135, 18.313], [2.065, 6.597, 23.122], [6.168, 4.852, 23.546], [7.146, 3.713, 18.095], [3.303, 9.964, 19.506], [0.919, 4.848, 23.549], [2.066, 3.099, 23.122], [4.53, 3.076, 17.77], [8.563, 3.099, 21.537], [7.348, 8.748, 18.952], [4.168, 1.256, 19.806], [9.977, 8.347, 22.018], [7.315, 3.1, 23.123], [6.074, 3.102, 15.465], [6.177, 1.958, 17.168], [0.921, 8.348, 23.543], [4.728, 8.351, 22.018], [5.842, 10.101, 21.733], [4.842, 4.619, 19.889], [5.504, 4.887, 18.064], [3.973, 8.975, 14.474], [0.921, 1.35, 23.545], [8.562, 6.602, 21.536], [1.51, 10.267, 18.843], [10.198, 1.459, 15.536], [0.633, 8.453, 17.946], [3.362, 4.853, 23.495], [8.598, 6.799, 19.284], [0.591, 6.596, 21.733], [7.326, 1.249, 18.824], [4.218, 6.607, 17.974], [4.214, 7.362, 12.474], [8.616, 10.242, 19.371], [9.822, 8.424, 19.855], [0.593, 3.1, 21.732], [3.312, 10.099, 21.535], [7.913, 1.521, 16.09], [9.978, 4.848, 22.019], [1.551, 9.469, 16.348], [9.316, 4.883, 19.714], [3.481, 10.337, 15.894], [6.788, 6.423, 18.405], [8.612, 1.353, 23.494], [2.064, 10.098, 23.12], [1.255, 1.706, 14.302], [4.125, 9.453, 17.646], [4.74, 8.52, 19.953], [9.978, 1.35, 22.019], [6.17, 1.35, 23.548], [7.314, 6.6, 23.121], [8.605, 3.024, 19.314], [3.363, 8.35, 23.493], [3.265, 3.2, 19.41], [3.362, 1.351, 23.488], [2.39, 5.021, 19.01], [8.609, 4.851, 23.491], [4.728, 4.851, 22.019], [1.637, 2.442, 18.686], [8.613, 8.35, 23.495], [8.562, 10.101, 21.537], [0.774, 1.136, 17.571], [5.842, 3.1, 21.734], [3.313, 6.6, 21.536], [6.171, 8.352, 23.545], [9.752, 1.412, 19.892], [0.589, 10.099, 21.733], [9.746, 10.132, 17.733], [4.73, 1.35, 22.017], [7.316, 10.1, 23.124], [5.842, 6.602, 21.731], [1.707, 6.751, 17.102], [4.422, 7.019, 15.227], [7.447, 0.417, 14.321], [1.099, 3.547, 13.864], [6.328, 7.809, 13.222], [5.534, 4.229, 15.038], [4.846, 6.168, 10.84], [10.539, 5.13, 16.591], [2.187, 7.867, 19.227], [9.63, 7.068, 17.675], [0.829, 7.844, 14.992], [9.154, 1.901, 16.323], [2.248, 1.453, 16.114], [9.606, 2.588, 17.454]]}, "run_times": ["melt and quench of 2 cells with the learned potential PET-MAD, 64 runs (158 atoms): 3,214 to 6,331 s each on 4 vCPUs (AMD EPYC, Intel Xeon).", "r²SCAN relaxation, 126 runs (158 atoms): 135 to 856 s each on 16 vCPUs (AMD EPYC, Intel Xeon).", "HSE06 single point, 4 runs (158 atoms): 378 to 540 s each on 16 vCPUs (AMD EPYC)."]}